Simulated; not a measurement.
{"series": "The Σ13 (320)[001] symmetric tilt boundary in rutile crystals", "what_changes": "the crystal", "about": "These values are gathered from the members' own records, and the series may have further members that aren't given here. A pair of members is compared in the methods that have both. The methods disagree on it if two put it in opposite orders, each by more than any stated margin, and it's otherwise too close to tell if one is within that margin. Signs are counted likewise. A percentage is null where the mean size is within the margin. Agreement between methods doesn't show that they're right.", "quantities": [{"quantity": "the boundary's energy, in J/m²", "methods_and_checks": ["DFT at 0 K in the DFT code, on the lowest form that a search with potentials found, but for any that was set aside. r²SCAN relaxed it, and HSE06 and PBEsol are single points, scaled to their own bulk volumes. The boundary has the crystal's own composition. The parted faces keep the boundary's repeat, with no larger reconstruction, and may keep part of the boundary. A larger repeat or a further search may find a weaker cut. Too few measurements could be compared to pass or fail our energies of oxides' boundaries. The mean error of r²SCAN was 0.83 J/m² for 2 loosely measured polycrystals, MgO and Al₂O₃ (45% of their size). Two or three ordered boundaries stood for each."], "members": [{"member": "SnO2", "note": "The grains are distorted even in their middles (an atom's neighbours lie up to 0.24 Å from their places), so the two boundaries interact. ", "r²SCAN": 1.752, "HSE06": 1.783, "PBEsol": 1.547}, {"member": "TiO2", "note": "In our r²SCAN runs a stack of (101) twins, which is the α-PbO₂ structure, lies below rutile, so a boundary can gain by growing it. The grains are distorted even in their middles (an atom's neighbours lie up to 0.14 Å from their places), so the two boundaries interact. ", "r²SCAN": 1.063, "HSE06": 0.996, "PBEsol": 0.974}], "agreement": {"margin": 0.02, "all methods": {"on_each_member's_sign": {"agree": 2, "disagree": 0}, "on_each_pair's_order": {"agree": 1, "disagree": 0}}, "HSE06 against r²SCAN": {"on_each_member's_sign": {"agree": 2, "disagree": 0}, "on_each_pair's_order": {"agree": 1, "disagree": 0}, "mean_difference": -0.018, "mean_absolute_difference_as_percent_of_the_mean_size": 3.5, "mean_absolute_difference_in_changes_between_members_as_percent_of_their_mean_size": 14.2}, "PBEsol against r²SCAN": {"on_each_member's_sign": {"agree": 2, "disagree": 0}, "on_each_pair's_order": {"agree": 1, "disagree": 0}, "mean_difference": -0.147, "mean_absolute_difference_as_percent_of_the_mean_size": 10.4, "mean_absolute_difference_in_changes_between_members_as_percent_of_their_mean_size": 16.8}}}, {"quantity": "the work of separation, in J/m²", "methods_and_checks": ["DFT at 0 K in the DFT code, on the lowest form that a search with potentials found, but for any that was set aside. r²SCAN relaxed it, and HSE06 and PBEsol are single points, scaled to their own bulk volumes. The boundary has the crystal's own composition. The parted faces keep the boundary's repeat, with no larger reconstruction, and may keep part of the boundary. A larger repeat or a further search may find a weaker cut. Too few measurements could be compared to pass or fail our energies of oxides' boundaries. The mean error of r²SCAN was 0.83 J/m² for 2 loosely measured polycrystals, MgO and Al₂O₃ (45% of their size). Two or three ordered boundaries stood for each."], "members": [{"member": "SnO2", "note": "The grains are distorted even in their middles (an atom's neighbours lie up to 0.24 Å from their places), so the two boundaries interact. ", "r²SCAN": 1.31, "HSE06": 1.03, "PBEsol": 1.12}, {"member": "TiO2", "note": "In our r²SCAN runs a stack of (101) twins, which is the α-PbO₂ structure, lies below rutile, so a boundary can gain by growing it. The grains are distorted even in their middles (an atom's neighbours lie up to 0.14 Å from their places), so the two boundaries interact. ", "r²SCAN": 0.51, "HSE06": 0.29, "PBEsol": 0.4}], "agreement": {"margin": 0.04, "all methods": {"on_each_member's_sign": {"agree": 2, "disagree": 0}, "on_each_pair's_order": {"agree": 1, "disagree": 0}}, "HSE06 against r²SCAN": {"on_each_member's_sign": {"agree": 2, "disagree": 0}, "on_each_pair's_order": {"agree": 1, "disagree": 0}, "mean_difference": -0.25, "mean_absolute_difference_as_percent_of_the_mean_size": 27.5, "mean_absolute_difference_in_changes_between_members_as_percent_of_their_mean_size": 7.5}, "PBEsol against r²SCAN": {"on_each_member's_sign": {"agree": 2, "disagree": 0}, "on_each_pair's_order": {"agree": 1, "disagree": 0}, "mean_difference": -0.15, "mean_absolute_difference_as_percent_of_the_mean_size": 16.5, "mean_absolute_difference_in_changes_between_members_as_percent_of_their_mean_size": 10.0}}}, {"quantity": "the excess volume, in Å³/Å²", "methods_and_checks": ["DFT at 0 K in the DFT code, on the lowest form that a search with potentials found, but for any that was set aside. r²SCAN relaxed it, and HSE06 and PBEsol are single points, scaled to their own bulk volumes. The boundary has the crystal's own composition. The parted faces keep the boundary's repeat, with no larger reconstruction, and may keep part of the boundary. A larger repeat or a further search may find a weaker cut. Too few measurements could be compared to pass or fail our energies of oxides' boundaries. The mean error of r²SCAN was 0.83 J/m² for 2 loosely measured polycrystals, MgO and Al₂O₃ (45% of their size). Two or three ordered boundaries stood for each."], "members": [{"member": "SnO2", "note": "The grains are distorted even in their middles (an atom's neighbours lie up to 0.24 Å from their places), so the two boundaries interact. ", "r²SCAN": 0.07}, {"member": "TiO2", "note": "In our r²SCAN runs a stack of (101) twins, which is the α-PbO₂ structure, lies below rutile, so a boundary can gain by growing it. The grains are distorted even in their middles (an atom's neighbours lie up to 0.14 Å from their places), so the two boundaries interact. ", "r²SCAN": 0.73}]}]}